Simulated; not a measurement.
{"formula": "LiMg(NH3)2(BH4)3", "space_group": "P6_3/m", "property": "band gap", "method": {"name": "HSE06, without phonons or spin–orbit coupling, but for the values that name the coupling", "program": "dft"}, "structure": {"cell": {"a": 7.776, "c": 7.846}, "sites": [["Li", "2b", 0, 0, 0], ["Mg", "2c", "1/3", "2/3", 0.25], ["B", "6h", 0.0566, 0.3061, 0.25], ["N", "4f", "1/3", "2/3", 0.5205], ["H", "6h", 0.0313, 0.4497, 0.25], ["H", "6h", 0.1247, 0.7675, 0.25], ["H", "12i", 0.0223, 0.7882, 0.6216], ["H", "12i", 0.2271, 0.6922, 0.5698]], "relaxed_in": "r²SCAN", "starting_structure": "a calculated one from the Alexandria database"}, "values": {"band_gap_eV": 7.89, "gap_type": "direct", "valence_top_at": "Γ", "conduction_bottom_at": "Γ", "least_direct_gap_eV": 7.89, "band_gap_with_spin_orbit_eV": 7.89}, "ground_state": {"method": "r²SCAN", "program": "dft", "energy_above_hull_meV_per_atom": 0, "band_gap_eV": 6.99, "magnetic_order": "none"}, "notes_on_the_results": {"notes": ["Spin–orbit coupling doesn't change the gap in r²SCAN on this structure, and so is taken not to change HSE06's."], "on_the_method": {"known_error": "In our tests on 19 crystals other than halides to which it gave over 6 eV, HSE06 missed the measured gap, mostly an edge of absorption, by 0.65 eV on average, and was usually too narrow."}}, "run_times": {"this_property": ["HSE06 single point with band energies (50 atoms, 3×3×3 k-mesh, bands at 4 k-points): 39 s on 16 vCPUs (Intel Xeon).", "r²SCAN+SOC single point with band energies (50 atoms, 3×3×3 k-mesh, with a search for the band edges over many further k-points): 24 s on 16 vCPUs (Intel Xeon).", "Together these used 17 vCPU-minutes.", "Of these, the runs added for a study of the band edges with spin–orbit coupling (methods run: r²SCAN+SOC) used 6.4 vCPU-minutes.", "A calculation may also rest on runs that weren't added for it."]}}